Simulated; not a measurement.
{"series": "Zr adatoms at a close-packed step of metals' bcc (110) faces", "what_changes": "the substrate's metal", "about": "These values are gathered from the members' own records, and the series may have further members that aren't given here. A pair of members is compared in the methods that have both. The methods disagree on it if two put it in opposite orders, each by more than any stated margin, and it's otherwise too close to tell if one is within that margin. Signs are counted likewise. A percentage is null where the mean size is within the margin. Agreement between methods doesn't show that they're right.", "quantities": [{"quantity": "barrier for hopping along the step's foot, in eV", "methods_and_checks": ["Plane-wave PAW in the DFT code. Sites and paths were searched on a learned potential that was corrected to each member's first method, and were converged in every semilocal one, while any hybrid's values are single points. The steps lie only four to six rows apart, and wider terraces weren't tried. That, the slab's thinness and its k-mesh can each move a small value by a large part of itself. A barrier for hopping is the highest saddle on the lowest route that was found from the adatom's lowest site to a copy of it, less that site's energy. Against 5 measured barriers along steps, r²SCAN+rVV10's median error is 35% (0.27 eV), and against 10 measured Ehrlich–Schwoebel barriers it is 0.15 eV (120% of their mean size), with 0.68 eV the worst. PBEsol's are 39% and 136%, and RPBE's 30% and 98%. Always guessing the median measured value would err by 18% and 0.05 eV (44%), so both miss our marks. It was noticed afterwards that one measured descent probably counts from a trap at the step's brink. Counted so, r²SCAN+rVV10's median error falls to 0.10 eV (85%), which still misses. Real steps have kinks, at which descent can be easier."], "members": [{"member": "V(110)", "note": "Its own record lists a doubt.", "PBEsol": 0.205, "RPBE": 0.232}, {"member": "Fe(110)", "note": "Its own record lists a doubt.", "RPBE": 0.16, "r²SCAN+rVV10": 0.195}, {"member": "Nb(110)", "note": "Its own record lists a doubt.", "PBEsol": 0.296, "r²SCAN+rVV10": 0.283, "RPBE": 0.277}, {"member": "Mo(110)", "note": "Its own record lists a doubt.", "r²SCAN+rVV10": 0.461, "PBEsol": 0.471, "RPBE": 0.453}, {"member": "Ta(110)", "note": "Its own record lists a doubt.", "PBEsol": 0.31, "r²SCAN+rVV10": 0.318, "RPBE": 0.316}, {"member": "W(110)", "note": "Its own record lists a doubt.", "r²SCAN+rVV10": 0.586, "PBEsol": 0.592, "RPBE": 0.564}]}, {"quantity": "Ehrlich–Schwoebel barrier, by a hop, in eV", "methods_and_checks": ["Plane-wave PAW in the DFT code. Sites and paths were searched on a learned potential that was corrected to each member's first method, and were converged in every semilocal one, while any hybrid's values are single points. The steps lie only four to six rows apart, and wider terraces weren't tried. That, the slab's thinness and its k-mesh can each move a small value by a large part of itself. An Ehrlich–Schwoebel barrier is the descent's saddle less that of the terrace's hop. Against 5 measured barriers along steps, r²SCAN+rVV10's median error is 35% (0.27 eV), and against 10 measured Ehrlich–Schwoebel barriers it is 0.15 eV (120% of their mean size), with 0.68 eV the worst. PBEsol's are 39% and 136%, and RPBE's 30% and 98%. Always guessing the median measured value would err by 18% and 0.05 eV (44%), so both miss our marks. It was noticed afterwards that one measured descent probably counts from a trap at the step's brink. Counted so, r²SCAN+rVV10's median error falls to 0.10 eV (85%), which still misses. Real steps have kinks, at which descent can be easier."], "members": [{"member": "V(110)", "note": "Its own record lists a doubt.", "r²SCAN+rVV10": 1.637, "RPBE": 1.318}, {"member": "Mo(110)", "note": "Its own record lists a doubt.", "r²SCAN+rVV10": 1.566, "PBEsol": 1.472, "RPBE": 1.414}, {"member": "Ta(110)", "note": "Its own record lists a doubt."}, {"member": "W(110)", "note": "Its own record lists a doubt.", "r²SCAN+rVV10": 1.715, "PBEsol": 1.695, "RPBE": 1.597}]}, {"quantity": "Ehrlich–Schwoebel barrier, by exchange, in eV", "methods_and_checks": ["Plane-wave PAW in the DFT code. Sites and paths were searched on a learned potential that was corrected to each member's first method, and were converged in every semilocal one, while any hybrid's values are single points. The steps lie only four to six rows apart, and wider terraces weren't tried. That, the slab's thinness and its k-mesh can each move a small value by a large part of itself. An Ehrlich–Schwoebel barrier is the descent's saddle less that of the terrace's hop. Against 5 measured barriers along steps, r²SCAN+rVV10's median error is 35% (0.27 eV), and against 10 measured Ehrlich–Schwoebel barriers it is 0.15 eV (120% of their mean size), with 0.68 eV the worst. PBEsol's are 39% and 136%, and RPBE's 30% and 98%. Always guessing the median measured value would err by 18% and 0.05 eV (44%), so both miss our marks. It was noticed afterwards that one measured descent probably counts from a trap at the step's brink. Counted so, r²SCAN+rVV10's median error falls to 0.10 eV (85%), which still misses. Real steps have kinks, at which descent can be easier."], "members": [{"member": "V(110)", "note": "Its own record lists a doubt.", "r²SCAN+rVV10": 0.66, "RPBE": 0.433}, {"member": "Fe(110)", "note": "Its own record lists a doubt.", "RPBE": 0.607}, {"member": "Mo(110)", "note": "Its own record lists a doubt.", "r²SCAN+rVV10": 1.071, "PBEsol": 0.942, "RPBE": 0.956}, {"member": "Ta(110)", "note": "Its own record lists a doubt."}, {"member": "W(110)", "note": "Its own record lists a doubt.", "r²SCAN+rVV10": 1.779, "PBEsol": 1.577, "RPBE": 1.584}]}, {"quantity": "energy at the step's foot, from the terrace, in eV", "methods_and_checks": ["Plane-wave PAW in the DFT code. Sites and paths were searched on a learned potential that was corrected to each member's first method, and were converged in every semilocal one, while any hybrid's values are single points. The steps lie only four to six rows apart, and wider terraces weren't tried. That, the slab's thinness and its k-mesh can each move a small value by a large part of itself. It is negative where the step's foot binds the adatom more strongly than the terrace does. It wasn't checked against measurements."], "members": [{"member": "V(110)", "note": "Its own record lists a doubt.", "r²SCAN+rVV10": -0.649, "RPBE": -0.854}, {"member": "Fe(110)", "note": "Its own record lists a doubt.", "RPBE": -0.645, "r²SCAN+rVV10": -0.565}, {"member": "Mo(110)", "note": "Its own record lists a doubt.", "r²SCAN+rVV10": -0.988, "PBEsol": -1.043, "RPBE": -0.899}, {"member": "Ta(110)", "note": "Its own record lists a doubt."}, {"member": "W(110)", "note": "Its own record lists a doubt.", "r²SCAN+rVV10": -0.854, "PBEsol": -0.921, "RPBE": -0.761}]}, {"quantity": "adsorption energy at the step's foot, in eV", "methods_and_checks": ["Plane-wave PAW in the DFT code. Sites and paths were searched on a learned potential that was corrected to each member's first method, and were converged in every semilocal one, while any hybrid's values are single points. The steps lie only four to six rows apart, and wider terraces weren't tried. That, the slab's thinness and its k-mesh can each move a small value by a large part of itself. An adsorption energy is from the clean slab and the free atom, and is negative where the atom binds. Against 26 measured adsorption energies of metal atoms, nearly all on metals, r²SCAN+rVV10's median error is 26% (0.53 eV; always guessing the measured median gives 15%), and it binds too strongly in 21. That misses our mark of 10%."], "members": [{"member": "V(110)", "note": "Its own record lists a doubt.", "PBEsol": -7.301, "r²SCAN+rVV10": -6.218, "RPBE": -6.079}, {"member": "Fe(110)", "note": "Its own record lists a doubt.", "RPBE": -6.586, "r²SCAN+rVV10": -6.808}, {"member": "Nb(110)", "note": "Its own record lists a doubt.", "PBEsol": -7.092, "r²SCAN+rVV10": -6.28, "RPBE": -5.902}, {"member": "Mo(110)", "note": "Its own record lists a doubt.", "r²SCAN+rVV10": -6.875, "PBEsol": -7.68, "RPBE": -6.419}, {"member": "Ta(110)", "note": "Its own record lists a doubt.", "PBEsol": -7.379, "r²SCAN+rVV10": -6.664, "RPBE": -6.222}, {"member": "W(110)", "note": "Its own record lists a doubt.", "r²SCAN+rVV10": -7.207, "PBEsol": -7.966, "RPBE": -6.714}], "agreement": {"margin": 0.02, "all methods": {"on_each_member's_sign": {"agree": 6, "disagree": 0}, "on_each_pair's_order": {"agree": 13, "disagree": 2}}, "RPBE against r²SCAN+rVV10": {"on_each_member's_sign": {"agree": 6, "disagree": 0}, "on_each_pair's_order": {"agree": 13, "disagree": 2}, "mean_difference": 0.355, "mean_absolute_difference_as_percent_of_the_mean_size": 5.3, "mean_absolute_difference_in_changes_between_members_as_percent_of_their_mean_size": 36.9}, "PBEsol against r²SCAN+rVV10": {"on_each_member's_sign": {"agree": 5, "disagree": 0}, "on_each_pair's_order": {"agree": 9, "disagree": 1}, "mean_difference": -0.835, "mean_absolute_difference_as_percent_of_the_mean_size": 12.6, "mean_absolute_difference_in_changes_between_members_as_percent_of_their_mean_size": 30.7}}}]}